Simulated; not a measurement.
{"formula": "Ba6Co11Ga2O26", "space_group": "P-3m1", "property": "effective masses", "method": {"name": "r²SCAN+U without spin–orbit coupling or phonons, as the bare bands' conductivity masses, averaged over each edge's carriers at 300 K", "program": "The DFT code and BoltzTraP2 26.3.1"}, "notes": ["A carrier's mass is the harmonic mean over directions.", "The distance to the next band is the least at one k-point, among the states within 0.1 eV of the edge.", "A density-of-states mass is that of one band with both spins which would hold as many carriers.", "The moments are held in their order, which a real crystal may have lost at 300 K. Another order, even of nearly the same energy, can halve or double a heavy mass.", "Values are capped at 50 mₑ. A heavier mass is only rough, and the interpolation's noise can make it far too light.", "These masses can depend strongly on the U, and with the same U two codes differed by a quarter in one of our tests. Real carriers in such a crystal may hop as small polarons, which are left out.", "Coordinates of k are in the reciprocal axes of the conventional cell.", "The remaining notes are on the crystal's structure and ground state.", "In our tests on oxides, the gap in r²SCAN with a U missed measured ones by 0.5 eV on average, and was about as often too wide as too narrow.", "r²SCAN+U can choose the wrong magnetic order, or give one to a crystal that really has none."], "caution": "Some of these results are doubtful; see the notes after them.", "structure": {"cell": {"a": 5.673, "c": 18.948}, "sites": [["Ba", "2c", 0, 0, 0.1933], ["Ba", "2d", "1/3", "2/3", 0.331], ["Ba", "2d", "1/3", "2/3", 0.5533], ["Co", "1a", 0, 0, 0], ["Co", "1b", 0, 0, 0.5], ["Co", "2c", 0, 0, 0.3714], ["Co", "2d", "1/3", "2/3", 0.7302], ["Co", "2d", "1/3", "2/3", 0.878], ["Co", "3e", 0.5, 0, 0], ["Ga", "2d", "1/3", "2/3", 0.15], ["O", "2d", "1/3", "2/3", 0.0518], ["O", "6i", 0.1478, 0.8522, 0.4349], ["O", "6i", 0.1617, 0.8383, 0.6866], ["O", "6i", 0.1807, 0.8193, 0.9433], ["O", "6i", 0.4903, 0.5097, 0.8163]], "relaxed_in": "r²SCAN+U (U = 2.3 eV on Co)", "starting_structure": "a calculated one from the Alexandria database"}, "values": {"electron_mass_mₑ": 9.0, "electron_masses_by_direction_mₑ": {"in the ab plane": 6.0, "along c": "over 50"}, "electron_density_of_states_mass_mₑ": 7.3, "effective_density_of_conduction_states_at_300_K_per_cm3": 5e+20, "conduction_bottom_at": "near k = (0.33, 0.31, 0.11)", "distance_to_the_next_conduction_band_of_its_spin_eV": 0.0, "distance_to_the_conduction_bottom_of_the_other_spin_eV": 0.16, "hole_mass_mₑ": 13, "hole_masses_by_direction_mₑ": {"in the ab plane": 8.9, "along c": "over 50"}, "hole_density_of_states_mass_mₑ": 10, "effective_density_of_valence_states_at_300_K_per_cm3": 8.2e+20, "valence_top_at": "near k = (0.2, 0, 0)", "distance_to_the_next_valence_band_of_its_spin_eV": 0.0, "distance_to_the_valence_top_of_the_other_spin_eV": 0.12}, "ground_state": {"method": "r²SCAN+U", "program": "dft", "energy_above_hull_meV_per_atom": 18, "magnetic_order": "ferrimagnetic", "kind_of_order_is_decided_in_this_method": false}, "notes_on_the_results": {"notes": ["Electrons, whose edge lies at a point near k = (0.33, 0.31, 0.11): 6.01 mₑ in the ab plane and 2000 along c, with a harmonic mean of 8.99. Their density-of-states mass, that of one band with both spins which would hold as many carriers as all their valleys do, is 7.33 mₑ. Two bands of one spin meet at the edge, to within 5 meV. The other spin's edge lies about 0.16 eV higher.", "Holes, whose edge lies at a point near k = (0.2, 0, 0): 8.86 mₑ in the ab plane and 71000 along c, with a harmonic mean of 13.3. Their density-of-states mass, that of one band with both spins which would hold as many carriers as all their valleys do, is 10.2 mₑ. At the edge's own wavevector, the next band of its spin lies 0.16 eV lower. Among the states within 0.1 eV of the edge, that vertical distance falls to zero. The other spin's edge lies about 0.12 eV lower.", "The gap of these bands, 0.96 eV, is well under HSE06's, 2.34, but HSE06 can overstate the gaps of such compounds, so either may be the nearer.", "The remaining notes are on the crystal's structure and ground state.", "The magnetic order is undecided, since the lowest states are too close to rank with confidence."], "on_the_method": {"known_error": "We have no test on magnets or on bands as narrow as its electrons' and holes', whose masses depend strongly on the functional and the U, and whose real carriers often hop as small polarons."}}, "run_times": {"this_property": ["r²SCAN+U single point with band energies, 7 runs (45 atoms, 98 k-points, spin-polarised): from 28 s (bands at 2 k-points) to 2.3 min (bands at 160 k-points) on 16 vCPUs, summing to 12 min.", "BoltzTraP2, band interpolation and Boltzmann transport (45 atoms, 14 bands, 192 irreducible k-points): 6 s on 4 vCPUs (AMD EPYC).", "Together these used 3.3 vCPU-hours."]}}